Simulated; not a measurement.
{"formula": "Bi2OSe2", "space_group": "Cmc2_1", "property": "lattice thermal conductivity", "of": {"temperature_K": 300}, "method": {"name": "the phonons' Boltzmann equation with three-phonon, four-phonon and isotope scattering, and wave-like tunnelling between branches, on forces from r²SCAN+rVV10", "program": "The DFT code, phono3py 4.13 and FourPhonon 1.3, with our own scripts for the force constants", "known_error": "In our test of r²SCAN near 300 K on 7 crystals with such strongly damped phonons, it was typically a factor of 1.4 from the measured value, and mostly too low."}, "notes": ["The crystal is taken as perfectly ordered, and any mixing of its elements on one kind of site, as in a solid solution, would usually lower the conductivity, and greatly if their masses differ widely.", "The conductivity is a mean over directions, for the perfect lattice as it is at 0 K, whether or not that survives to this temperature.", "The force constants were fitted to the forces in 142 randomly displaced supercells, with Born charges found by perturbation theory with r²SCAN.", "The strongest bonds set the cubic forces' share, which says little of a loosely held atom.", "The carriers' medians are weighted by the heat that each mode carries, and that of the free path needn't be the product of the other two. These medians follow whichever modes still carry the heat, so more scattering can raise them.", "The carriers' speed along a direction is only its part that way, and the figures that name no direction are of the mean.", "Branches are counted from the lowest at each wavevector.", "The phonons' mesh has 1,350 wavevectors, and a listed mode's share of the heat is that of all its equivalent wavevectors together. The modes nearest Γ also stand for the longer waves that the mesh misses, so their shares, and those of the lowest frequencies, depend on the mesh.", "Tunnelling between branches is in the conductivity, and is left out of the shares of the heat and of the medians.", "An element's sites are numbered in the order in which the structure lists them.", "Wavevectors q are in the reciprocal axes of the conventional cell. After ≡ comes the shortest equivalent one.", "The vibrations are calculated without spin–orbit coupling, which can shift them with such heavy atoms.", "The remaining notes are on the crystal's structure and ground state.", "Without spin–orbit coupling, the gap in r²SCAN+rVV10 of a compound of Pb, Bi or Po can be far wider than the real one, as it is in PbTe and Bi₂Te₃.", "With spin–orbit coupling a gap in r²SCAN+rVV10 is usually too narrow, so it needn't be nearer the real one than the gap without."], "caution": "Some of these results are doubtful; see the notes after them.", "structure": {"cell": {"a": 3.993, "b": 15.716, "c": 7.801}, "sites": [["Bi", "4a", 0, 0.0568, 0], ["Bi", "4a", 0, 0.3316, 0.1551], ["O", "4a", 0, 0.1012, 0.7345], ["Se", "4a", 0, 0.2946, 0.5158], ["Se", "4a", 0, 0.4493, 0.8673]], "relaxed_in": "r²SCAN+rVV10", "starting_structure": "a calculated one from the Alexandria database"}, "values": {"conductivity_W_per_m_K": 0.91, "conductivity_by_axis_W_per_m_K": {"a": 1.4, "b": 0.67, "c": 0.67}, "isotopically_pure_conductivity_W_per_m_K": 0.92, "conductivity_in_100_nm_grains_W_per_m_K": 0.76, "conductivity_by_axis_within_one_100_nm_grain_W_per_m_K": {"a": 1.2, "b": 0.55, "c": 0.53}, "frequency_below_which_heat_is_carried_in_100_nm_grains_cm-1": {"50%": 33, "90%": 135}, "percent_of_heat_by_the_lowest_three_branches_in_100_nm_grains": 60, "lattice_thermal_diffusivity_mm2_per_s": 0.57, "isochoric_heat_capacity_MJ_per_m3_K": 1.6, "heat_carriers": {"median_free_path_nm": 13, "median_speed_km_per_s": 1.5, "median_lifetime_ps": 8.2, "percent_of_heat_capacity_that_carries_half_the_heat": 0.88}, "heat_carriers_along_the_best_direction": {"median_speed_km_per_s": 1.3, "median_lifetime_ps": 5.8, "percent_of_heat_capacity_that_carries_half_the_heat": 1.0}, "heat_carriers_along_the_worst_direction": {"median_speed_km_per_s": 1.1, "median_lifetime_ps": 11, "percent_of_heat_capacity_that_carries_half_the_heat": 0.28}, "frequency_below_which_heat_is_carried_cm-1": {"50%": 26, "90%": 119}, "percent_of_heat_by_frequency_cm-1": {"0 to 20": 37, "20 to 40": 30, "40 to 60": 12, "60 to 80": 5, "80 to 100": 3, "100 to 120": 3, "120 to 140": 3, "140 to 160": 2, "160 to 180": 2, "over 180": 4}, "percent_of_heat_by_branch": {"1": 28, "2": 21, "3": 20, "4": 3, "5": 5, "6": 3, "7 to 30": 22}, "modes_that_carry_the_most_heat": [{"branch": 3, "at": "q = (0, 0, 1/9)", "equivalent_wavevectors": 2, "frequency_cm-1": 13, "speed_km_per_s": 2.6, "lifetime_ps": 65, "percent_of_heat": 2.8}, {"branch": 1, "at": "q = (1/15, 1/5, 1/9)", "equivalent_wavevectors": 8, "frequency_cm-1": 12, "speed_km_per_s": 1.8, "lifetime_ps": 35, "percent_of_heat": 2.3}, {"branch": 1, "at": "q = (1/15, 1/5, 0)", "equivalent_wavevectors": 4, "frequency_cm-1": 10, "speed_km_per_s": 2.0, "lifetime_ps": 50, "percent_of_heat": 2.3}, {"branch": 3, "at": "q = (0, 1/5, 0)", "equivalent_wavevectors": 2, "frequency_cm-1": 11, "speed_km_per_s": 2.6, "lifetime_ps": 62, "percent_of_heat": 2.2}, {"branch": 1, "at": "q = (1/15, 0, 0)", "equivalent_wavevectors": 2, "frequency_cm-1": 10, "speed_km_per_s": 1.9, "lifetime_ps": 72, "percent_of_heat": 1.9}, {"branch": 3, "at": "q = (1/15, 0, 0)", "equivalent_wavevectors": 2, "frequency_cm-1": 19, "speed_km_per_s": 3.2, "lifetime_ps": 24, "percent_of_heat": 1.9}, {"branch": 1, "at": "q = (1/15, 0, 1/9)", "equivalent_wavevectors": 4, "frequency_cm-1": 11, "speed_km_per_s": 1.6, "lifetime_ps": 60, "percent_of_heat": 1.7}, {"branch": 3, "at": "q = (0, 1/5, 1/9)", "equivalent_wavevectors": 4, "frequency_cm-1": 19, "speed_km_per_s": 2.9, "lifetime_ps": 19, "percent_of_heat": 1.6}], "heat_capacity_weighted_anharmonic_linewidth_percent_of_frequency": 5.8, "cubic_forces_at_classical_thermal_displacements_percent_of_harmonic": 19, "four_phonon_percent_of_heat_carrying_phonons_scattering": 11, "tunnelling_percent_of_conductivity": 21}, "ground_state": {"method": "r²SCAN+rVV10", "program": "dft", "energy_above_hull_meV_per_atom": 70, "magnetic_order": "none"}, "notes_on_the_results": {"notes": ["The conductivity would be 11% higher without four-phonon scattering, and 1% lower in the relaxation-time approximation.", "Our own correction for the longest sound waves, which phono3py's mesh samples poorly, gives 9% of the conductivity.", "The grains' walls are taken to scatter every phonon. The conductivity in grains includes 0.19 W/(m K) of tunnelling, which was calculated again with the walls' scattering added to the modes' widths. The values by axis within one grain include tunnelling.", "Tunnelling isn't calculated again for the mean values without four-phonon scattering and with one isotope of each element, but is held at 0.19 W/(m K).", "By the fitted force constants, the lowest optical mode at Γ is 35 cm⁻¹, moving the atoms mostly along a, with 99% of its kinetic energy on Bi (97% on Bi2); and the lowest mode of the waves that double the cell, at q = (1, 0, 1/2) ≡ (0, 1, 1/2), is 23 cm⁻¹, with 71% of its kinetic energy on Bi (37% on Bi1 and 34% on Bi2) and 27% on Se (17% on Se1). Under 40 cm⁻¹ the fit can be off by tens of cm⁻¹, and can hide a weak instability. A mode can be low because its atoms are heavy, so these shares needn't show which atom is held most loosely.", "At 300 K its phonons are strongly damped. Heat then also shifts their frequencies, which is left out, and can change the value by a third or more.", "A separate calculation of its harmonic spectrum, by frozen waves, found no imaginary mode at its own wavevectors.", "The remaining notes are on the crystal's structure and ground state.", "Another structure of this formula, one from the Materials Project in space group P4/nmm, lies 37 meV per atom below the crystal."]}, "run_times": {"this_property": ["Drawing of randomly displaced supercells: 2 s on 4 vCPUs (Intel Xeon).", "r²SCAN+rVV10 single point, 38 runs: from 13 s to 36 s (both of those: 30 atoms, 8 k-points) on 4 vCPUs (AMD EPYC), summing to 16 min.", "r²SCAN+rVV10 single point, 108 runs: from 10 s (30 atoms, 12 k-points) to 33 s (50 atoms, 12 k-points) on 16 vCPUs (AMD EPYC), summing to 33 min.", "r²SCAN DFPT permittivity and Born charges with their ground state (10 atoms, 120 k-points, 300-point k-mesh for the density and further k-points of its own for the field's response): 99 s on 16 vCPUs (AMD EPYC).", "phono3py and FourPhonon, phonon Boltzmann transport with three-phonon scattering and randomly sampled four-phonon processes, after a fit of force constants to given forces (10 atoms, 1,350 three-phonon q-points): 7.3 min on 16 vCPUs (AMD EPYC).", "Together these used 12 vCPU-hours."]}}